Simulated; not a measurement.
{"formula": "RbCaFe4As4", "space_group": "P4/mmm", "property": "orbital make-up of the electronic states", "method": {"name": "r²SCAN, with Löwdin's projections of the states", "program": "our DFT code", "known_error": "In our tests on 61 crystals, our DFT code and VASP agreed within 0.05 eV on a centre and 1 point on a share nine times in ten, but another choice of orbitals often changes a share by 10 to 60% of itself, and typically moves a centre by 0.1 eV, or by 0.3 for an early metal's d and 0.7 for a metal's p."}, "notes": ["Our DFT code projects the states on free atoms' orbitals, made orthogonal by Löwdin's method, and our own script averages over energy, so counts and shares are approximate.", "A shell's centre is the mean energy of the middle 80% of its filled states, over all its element's atoms, and its marks are the means around their 10% and 90% points. Its count includes its share of the bonds, so a formally empty shell has one too.", "Energies are from the Fermi level, and states are counted down to −12 eV, or −17 for Rb 4p, As 4s and As 4p. A shell may have gaps between its marks, so its centre is a mean and needn't be a level. Weight in a distant band can pull a mark far out, and the centre too.", "Densities of states are of both spins, and are converged to about 5%, except beside narrow peaks and in dips. Those at the Fermi level are averaged over about 0.1 eV, so beside a steep edge they take in its tail.", "The empty d shell of Rb isn't projected on, though those of Ca, Sr and Ba are. So the other atoms' figures take in part of that weight, and can read up to about a fifth higher than they would beside one of those three.", "The rest of the states lies in shells that aren't named, such as most elements' outer s, or in no orbital, as between the atoms. Most metals' empty p shells aren't projected on, so their neighbours' counts and shares take in part of that weight.", "The empty d shell of Ca is projected on for the shares, and not for the counts.", "The d shell of Ca is wide enough to take in part of the neighbours' states, so its weight at the Fermi level can be too high.", "These states are calculated without spin–orbit coupling, which would split Rb 4p.", "The remaining notes are on the crystal's structure and ground state.", "r²SCAN puts the magnetic metals Cr, Fe and Co too low in energy beside many of their compounds, so one that has been made can seem unstable, most of all where that element is among its competing phases.", "In square sheets of Fe in tetrahedra, r²SCAN gives moments that are too large, and often a gap. Real crystals with such sheets are mostly metals, with smaller moments or, as in FeSe and LiFeAs, no magnetic order.", "r²SCAN can give a metal moments that are too large, or that the real one lacks, and can choose the wrong order."], "caution": "The crystal's structure or ground state is in some doubt; see the notes after the results.", "structure": {"cell": {"a": 3.911, "c": 13.468}, "sites": [["Rb", "1a", 0, 0, 0], ["Ca", "1d", 0.5, 0.5, 0.5], ["Fe", "4i", 0, 0.5, 0.272], ["As", "2g", 0, 0, 0.3804], ["As", "2h", 0.5, 0.5, 0.1669]], "relaxed_in": "r²SCAN", "starting_structure": "a calculated one from the Materials Project"}, "values": {"filled_shells": {"Rb 4p": {"electrons_per_atom": 6.0, "centre_eV": -11.93, "lower_mark_eV": -12.3, "upper_mark_eV": -11.4}, "Fe 3d": {"electrons_per_atom": 6.7, "centre_eV": -2.83, "lower_mark_eV": -4.6, "upper_mark_eV": -0.6}, "As 4s": {"electrons_per_atom": 1.7, "centre_eV": -11.16, "lower_mark_eV": -12.1, "upper_mark_eV": -7.0}, "As 4p": {"electrons_per_atom": 4.2, "centre_eV": -3.12, "lower_mark_eV": -5.1, "upper_mark_eV": -0.9}}, "states_at_the_fermi_level_per_eV_per_atom": 0.56, "mean_states_per_eV_per_atom_in_ranges_from_the_fermi_level": {"−1.5 to 0 eV": 0.71, "−0.3 to 0 eV": 0.58, "0 to 0.3 eV": 0.29, "0 to 1.5 eV": 0.54}, "shares_at_the_fermi_level_percent": {"Fe 3d": 81, "As 4p": 7, "Ca 3d": 2, "As 4s": 1, "the rest": 9}, "states_at_the_fermi_level_per_eV_per_atom_of_its_element": {"Ca 3d": 0.11, "Fe 3d": 1.13, "As 4s": 0.013, "As 4p": 0.1}}, "ground_state": {"method": "r²SCAN", "program": "our DFT code", "energy_above_hull_meV_per_atom": 25, "magnetic_order": "antiferromagnetic"}, "notes_on_the_results": {"notes": ["Within 1.5 eV of the Fermi level the density of states, per eV and atom and averaged over about 0.1 eV, is highest (1.30) at +1.40 eV. Within 1.5 eV of the Fermi level it is lowest (0.10) at +0.35 eV.", "The remaining notes are on the crystal's structure and ground state.", "In its magnetic order, a distortion strains the crystal by up to 1.7%, which is averaged out in the structure that is given."]}, "run_times": {"this_property": ["Our DFT code, r²SCAN single point with density of states, 2 runs (20 atoms, 147 k-points, 720-point k-mesh for the density of states, spin-polarised): 2.9 to 4.0 min each on 16 vCPUs (AMD EPYC).", "Of these, the runs added for the analysis of the shells (methods run: r²SCAN) used 63 vCPU-minutes.", "Of these, the runs added for the analysis of the Fermi level (methods run: r²SCAN) used 46 vCPU-minutes.", "A calculation may also rest on runs that weren't added for it."]}}